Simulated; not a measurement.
{"formula": "LiEr2(SO4)2F3", "space_group": "Pbcn", "property": "orbital make-up of the electronic states", "method": {"name": "r²SCAN, with Löwdin's projections of the states", "program": "our DFT code", "known_error": "In our tests on 61 crystals, our DFT code and VASP agreed within 0.05 eV on a centre and 1 point on a share nine times in ten, but another choice of orbitals often changes a share by 10 to 60% of itself, and typically moves a centre by 0.1 eV, or by 0.3 for an early metal's d and 0.7 for a metal's p."}, "notes": ["Our DFT code projects the states on free atoms' orbitals, made orthogonal by Löwdin's method, and our own script averages over energy, so counts and shares are approximate.", "A shell's centre is the mean energy of the middle 80% of its filled states, over all its element's atoms, and its marks are the means around their 10% and 90% points. Its count includes its share of the bonds, so a formally empty shell has one too.", "What a shell has below the lowest energy that is counted, as in the 2s bands of N, O and F, is left out, so its count can be short.", "Energies are from the valence-band top, and states are counted down to −12 eV. A shell may have gaps between its marks, so its centre is a mean and needn't be a level. Weight in a distant band can pull a mark far out, and the centre too.", "The shares of the highest filled and the lowest empty state are means over any states that are degenerate with them. Those within 0.3 eV can differ, since a flatter band nearby can outweigh that state.", "The rest of the states lies in shells that aren't named, such as most elements' outer s, or in no orbital, as between the atoms. At the lowest empty state it is so large that the named shells are a poor description. Most metals' empty p shells aren't projected on, so their neighbours' counts and shares take in part of that weight.", "The d shell of Er is wide enough to take in part of the neighbours' states, so its weight in the filled states can be too high.", "The remaining notes are on the crystal's structure and ground state.", "Er is calculated as trivalent, with its 4f electrons held in the core, so their moment and levels are left out. Its PAW file is pslibrary's, regenerated with an added f projector that was set by agreement with VASP.", "The gap in r²SCAN is usually too narrow, but the 4f levels that are left out, above all Pr's and Tb's, can really lie inside a wide gap, and make the real one narrower still."], "values": {"filled_shells": {"Er 5d": {"electrons_per_atom": 1.1, "centre_eV": -4.21, "lower_mark_eV": -7.2, "upper_mark_eV": -1.3}, "S 3p": {"electrons_per_atom": 1.2, "centre_eV": -6.01, "lower_mark_eV": -6.4, "upper_mark_eV": -3.6}, "O 2p": {"electrons_per_atom": 4.9, "centre_eV": -2.59, "lower_mark_eV": -6.6, "upper_mark_eV": -0.2}, "F 2p": {"electrons_per_atom": 5.6, "centre_eV": -3.33, "lower_mark_eV": -4.5, "upper_mark_eV": -2.1}}, "shares_within_0.3_eV_of_the_valence_band_top_percent": {"O 2p": 96, "F 2p": 1, "Er 5d": 1, "the rest": 1}, "shares_within_0.3_eV_of_the_conduction_band_bottom_percent": {"Er 5d": 79, "S 3p": 4, "O 2p": 4, "F 2p": 2, "the rest": 11}, "shares_of_the_highest_filled_state_percent": {"O 2p": 98, "Er 5d": 1, "F 2p": 1, "the rest": 1}, "shares_of_the_lowest_empty_state_percent": {"Er 5d": 51, "O 2p": 3, "S 3p": 3, "F 2p": 1, "the rest": 42}}, "structure": {"cell": {"a": 14.578, "b": 6.334, "c": 8.08}, "sites": [["Li", "4c", 0, 0.1278, 0.25], ["Er", "8d", 0.1005, 0.3927, 0.633], ["S", "8d", 0.164, 0.1053, 0.9928], ["O", "8d", 0.1094, 0.2405, 0.1076], ["O", "8d", 0.1129, 0.0952, 0.472], ["O", "8d", 0.1765, 0.2107, 0.8329], ["O", "8d", 0.2456, 0.4394, 0.5642], ["F", "4c", 0, 0.8257, 0.25], ["F", "8d", 0.0508, 0.4663, 0.3746]], "relaxed_in": "r²SCAN", "starting_structure": "a calculated one from the Materials Project"}, "ground_state": {"method": "r²SCAN", "program": "our DFT code", "energy_above_hull_meV_per_atom": 0, "magnetic_order_without_4f_moments": "none"}, "run_times": {"this_property": ["Our DFT code, r²SCAN single point with density of states (64 atoms, 36 k-points, 252-point k-mesh for the density of states): 3.4 min on 16 vCPUs (AMD EPYC)."]}}